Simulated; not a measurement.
{"material": "amorphous In₀.₆Si₀.₄O₁.₄₆N₀.₁₆ on 4H-SiC", "family": "amorphous insulators on GaN and silicon carbide", "design": {"channel": "4H-SiC", "host": "In", "guest": "Si", "share": 0.4, "nitrogen": 0.1}, "what": "one periodic stack of amorphous In₀.₆Si₀.₄O₁.₄₆N₀.₁₆ and 4H-SiC(0001), with two interfaces", "formula": "In26C120H24N8O73Si137", "method": "Quenched from the melt with the learned potential PET-MAD, and partly relaxed in r²SCAN with the channel's inner planes held. The barriers use this stack's line-up, HSE06 edges for the channel, and dielectric-dependent PBE0 edges for the vibrating glass. The channel is two mirrored halves, whose backs are capped with hydrogen and face each other across a gap.", "check_against_measurements": {"summary": "Barriers for holes were compared with 18 photoemission values from three groups, mostly of simple oxides on GaN. A change of insulator within one group's values was 0.63 eV off, against 1.03 eV for predicting no change, but among the metal oxides alone it was hardly better than predicting no change. Barriers for electrons failed the same check (1.6 eV off, no better than no change), and oxynitrides, the interface's own dipole and the other properties are unchecked.", "properties": {"barrier for holes": {"bar": "missed, with an error in a change of 0.63 eV, where 0.5 was allowed and predicting no change gives 1.03", "least_change_taken_as_resolved": "0.65 eV"}}, "failed": {"barrier for electrons": "an error in a change of 1.63 eV, against a bar of 0.50 and 1.60 for predicting no change"}}, "caveats": ["By our own rule, a cell is partly crystallised if its cations' strongest Bragg peak is over half a perfect crystal's. Glassy ones have 0.15 to 0.4 of it, and some lie between.", "The hybrid's gaps of these glasses can miss those of real films by about 2 eV either way. Silica's is 9.9 eV against a measured 8.9 (Afanas'ev and Stesmans, 2000), and MgO's barriers on GaN are 2.3 eV for holes and 0.1 for electrons, against a measured 1.2 and 2.8 (Supardan and colleagues, 2019)."], "caution": "Some of these results are doubtful; see the notes after them.", "quench_ps": 14.4, "partly_crystallised": false, "strongest_bragg_peak_of_the_cations": 0.252, "barriers_ev": {"electrons": -1.166, "holes": 1.83}, "r2scan_gap_at_one_k_point_ev": 1.277, "largest_force_left_ev_angstrom": 0.082, "structure_from_learned_potential": {"lattice_angstrom": [[9.228, 5.328, 0.0], [-9.228, 5.328, 0.0], [0.0, 0.0, 46.303]], "sites_fractional": [["Si", 0.9993, 0.5008, 0.5911], ["Si", 0.1647, 0.8309, 0.5931], ["Si", 0.9983, 0.0071, 0.5931], ["Si", 0.1658, 0.3346, 0.5905], ["Si", 0.3368, 0.668, 0.5919], ["Si", 0.3309, 0.1676, 0.5912], ["Si", 0.4999, 0.5078, 0.5915], ["Si", 0.6654, 0.8339, 0.5919], ["Si", 0.5007, 0.9998, 0.5913], ["Si", 0.6644, 0.3361, 0.5912], ["Si", 0.8334, 0.6653, 0.5948], ["Si", 0.8332, 0.1701, 0.5905], ["C", 0.1686, 0.6681, 0.5786], ["C", 0.3313, 0.9985, 0.5791], ["C", 0.1653, 0.1674, 0.5776], ["C", 0.3319, 0.501, 0.5778], ["C", 0.5001, 0.834, 0.5775], ["C", 0.4976, 0.337, 0.5786], ["C", 0.6706, 0.6694, 0.5785], ["C", 0.8312, 0.0013, 0.5783], ["C", 0.6658, 0.1688, 0.5783], ["C", 0.8327, 0.5012, 0.578], ["C", 0.9996, 0.8364, 0.5809], ["C", 0.9996, 0.3355, 0.5773], ["Si", 0.1673, 0.6672, 0.5377], ["Si", 0.3322, 0.9989, 0.5378], ["Si", 0.1662, 0.1665, 0.5373], ["Si", 0.3331, 0.5002, 0.5373], ["Si", 0.4999, 0.8333, 0.5373], ["Si", 0.4996, 0.3344, 0.5376], ["Si", 0.6682, 0.6671, 0.5379], ["Si", 0.8327, 0.9997, 0.5376], ["Si", 0.6668, 0.167, 0.5374], ["Si", 0.833, 0.5005, 0.5376], ["Si", 0.9996, 0.8338, 0.5386], ["Si", 0.9998, 0.3339, 0.537], ["C", 0.1667, 0.5, 0.524], ["C", 0.3333, 0.8333, 0.524], ["C", 0.1667, 1.0, 0.524], ["C", 0.3333, 0.3333, 0.524], ["C", 0.5, 0.6667, 0.524], ["C", 0.5, 0.1667, 0.524], ["C", 0.6667, 0.5, 0.524], ["C", 0.8333, 0.8333, 0.524], ["C", 0.6667, 1.0, 0.524], ["C", 0.8333, 0.3333, 0.524], ["C", 0.0, 0.6667, 0.524], ["C", 0.0, 0.1667, 0.524], ["Si", 0.1667, 0.5, 0.4831], ["Si", 0.3333, 0.8333, 0.4831], ["Si", 0.1667, 1.0, 0.4831], ["Si", 0.3333, 0.3333, 0.4831], ["Si", 0.5, 0.6667, 0.4831], ["Si", 0.5, 0.1667, 0.4831], ["Si", 0.6667, 0.5, 0.4831], ["Si", 0.8333, 0.8333, 0.4831], ["Si", 0.6667, 1.0, 0.4831], ["Si", 0.8333, 0.3333, 0.4831], ["Si", 0.0, 0.6667, 0.4831], ["Si", 0.0, 0.1667, 0.4831], ["C", 0.1667, 0.6667, 0.4695], ["C", 0.3333, 0.0, 0.4695], ["C", 0.1667, 0.1667, 0.4695], ["C", 0.3333, 0.5, 0.4695], ["C", 0.5, 0.8333, 0.4695], ["C", 0.5, 0.3333, 0.4695], ["C", 0.6667, 0.6667, 0.4695], ["C", 0.8333, 0.0, 0.4695], ["C", 0.6667, 0.1667, 0.4695], ["C", 0.8333, 0.5, 0.4695], ["C", 0.0, 0.8333, 0.4695], ["C", 0.0, 0.3333, 0.4695], ["Si", 0.1667, 0.6667, 0.4287], ["Si", 0.3333, 0.0, 0.4287], ["Si", 0.1667, 0.1667, 0.4287], ["Si", 0.3333, 0.5, 0.4287], ["Si", 0.5, 0.8333, 0.4287], ["Si", 0.5, 0.3333, 0.4287], ["Si", 0.6667, 0.6667, 0.4287], ["Si", 0.8333, 0.0, 0.4287], ["Si", 0.6667, 0.1667, 0.4287], ["Si", 0.8333, 0.5, 0.4287], ["Si", 0.0, 0.8333, 0.4287], ["Si", 0.0, 0.3333, 0.4287], ["C", 1.0, 0.5, 0.4152], ["C", 0.1667, 0.8333, 0.4152], ["C", 0.0, 0.0, 0.4152], ["C", 0.1667, 0.3333, 0.4152], ["C", 0.3333, 0.6667, 0.4152], ["C", 0.3333, 0.1667, 0.4152], ["C", 0.5, 0.5, 0.4152], ["C", 0.6667, 0.8333, 0.4152], ["C", 0.5, 1.0, 0.4152], ["C", 0.6667, 0.3333, 0.4152], ["C", 0.8333, 0.6667, 0.4152], ["C", 0.8333, 0.1667, 0.4152], ["Si", 1.0, 0.5, 0.3743], ["Si", 0.1667, 0.8333, 0.3743], ["Si", 0.0, 0.0, 0.3743], ["Si", 0.1667, 0.3333, 0.3743], ["Si", 0.3333, 0.6667, 0.3743], ["Si", 0.3333, 0.1667, 0.3743], ["Si", 0.5, 0.5, 0.3743], ["Si", 0.6667, 0.8333, 0.3743], ["Si", 0.5, 1.0, 0.3743], ["Si", 0.6667, 0.3333, 0.3743], ["Si", 0.8333, 0.6667, 0.3743], ["Si", 0.8333, 0.1667, 0.3743], ["C", 0.1667, 0.6667, 0.3607], ["C", 0.3333, 0.0, 0.3607], ["C", 0.1667, 0.1667, 0.3607], ["C", 0.3333, 0.5, 0.3607], ["C", 0.5, 0.8333, 0.3607], ["C", 0.5, 0.3333, 0.3607], ["C", 0.6667, 0.6667, 0.3607], ["C", 0.8333, 0.0, 0.3607], ["C", 0.6667, 0.1667, 0.3607], ["C", 0.8333, 0.5, 0.3607], ["C", 0.0, 0.8333, 0.3607], ["C", 0.0, 0.3333, 0.3607], ["H", 0.1667, 0.6667, 0.3376], ["H", 0.3333, 0.0, 0.3376], ["H", 0.1667, 0.1667, 0.3376], ["H", 0.3333, 0.5, 0.3376], ["H", 0.5, 0.8333, 0.3376], ["H", 0.5, 0.3333, 0.3376], ["H", 0.6667, 0.6667, 0.3376], ["H", 0.8333, 0.0, 0.3376], ["H", 0.6667, 0.1667, 0.3376], ["H", 0.8333, 0.5, 0.3376], ["H", 0.0, 0.8333, 0.3376], ["H", 0.0, 0.3333, 0.3376], ["Si", 1.0, 0.5054, 0.0006], ["Si", 0.1644, 0.8334, 0.0023], ["Si", 0.0007, 0.0031, 0.9994], ["Si", 0.1651, 0.336, 0.0002], ["Si", 0.3296, 0.6697, 0.0004], ["Si", 0.3249, 0.1652, 0.0005], ["Si", 0.4995, 0.5013, 0.9974], ["Si", 0.6653, 0.8354, 0.9983], ["Si", 0.4967, 0.0055, 0.9989], ["Si", 0.6605, 0.3317, 0.9997], ["Si", 0.8284, 0.6715, 0.9969], ["Si", 0.8323, 0.1676, 0.0018], ["C", 0.1647, 0.6678, 0.0157], ["C", 0.3311, 0.0018, 0.0141], ["C", 0.1625, 0.1677, 0.0143], ["C", 0.3341, 0.5036, 0.0126], ["C", 0.4989, 0.8381, 0.012], ["C", 0.4951, 0.3324, 0.0128], ["C", 0.664, 0.6681, 0.0126], ["C", 0.8335, 0.0003, 0.0134], ["C", 0.664, 0.1681, 0.0136], ["C", 0.8285, 0.502, 0.0115], ["C", 0.996, 0.8341, 0.0128], ["C", 0.9982, 0.3371, 0.0138], ["Si", 0.1665, 0.6665, 0.0553], ["Si", 0.3334, 0.0004, 0.0546], ["Si", 0.1657, 0.1665, 0.0546], ["Si", 0.3341, 0.5009, 0.0537], ["Si", 0.5, 0.8343, 0.0536], ["Si", 0.4991, 0.3335, 0.0539], ["Si", 0.6662, 0.6668, 0.0534], ["Si", 0.8336, 0.9994, 0.0542], ["Si", 0.6658, 0.1668, 0.0544], ["Si", 0.8321, 0.5007, 0.0536], ["Si", 0.9984, 0.8331, 0.054], ["Si", 0.0, 0.3343, 0.0544], ["C", 0.1667, 0.5, 0.0679], ["C", 0.3333, 0.8333, 0.0679], ["C", 0.1667, 1.0, 0.0679], ["C", 0.3333, 0.3333, 0.0679], ["C", 0.5, 0.6667, 0.0679], ["C", 0.5, 0.1667, 0.0679], ["C", 0.6667, 0.5, 0.0679], ["C", 0.8333, 0.8333, 0.0679], ["C", 0.6667, 1.0, 0.0679], ["C", 0.8333, 0.3333, 0.0679], ["C", 0.0, 0.6667, 0.0679], ["C", 0.0, 0.1667, 0.0679], ["Si", 0.1667, 0.5, 0.1088], ["Si", 0.3333, 0.8333, 0.1088], ["Si", 0.1667, 1.0, 0.1088], ["Si", 0.3333, 0.3333, 0.1088], ["Si", 0.5, 0.6667, 0.1088], ["Si", 0.5, 0.1667, 0.1088], ["Si", 0.6667, 0.5, 0.1088], ["Si", 0.8333, 0.8333, 0.1088], ["Si", 0.6667, 1.0, 0.1088], ["Si", 0.8333, 0.3333, 0.1088], ["Si", 0.0, 0.6667, 0.1088], ["Si", 0.0, 0.1667, 0.1088], ["C", 0.1667, 0.6667, 0.1224], ["C", 0.3333, 0.0, 0.1224], ["C", 0.1667, 0.1667, 0.1224], ["C", 0.3333, 0.5, 0.1224], ["C", 0.5, 0.8333, 0.1224], ["C", 0.5, 0.3333, 0.1224], ["C", 0.6667, 0.6667, 0.1224], ["C", 0.8333, 0.0, 0.1224], ["C", 0.6667, 0.1667, 0.1224], ["C", 0.8333, 0.5, 0.1224], ["C", 0.0, 0.8333, 0.1224], ["C", 0.0, 0.3333, 0.1224], ["Si", 0.1667, 0.6667, 0.1631], ["Si", 0.3333, 0.0, 0.1631], ["Si", 0.1667, 0.1667, 0.1631], ["Si", 0.3333, 0.5, 0.1631], ["Si", 0.5, 0.8333, 0.1631], ["Si", 0.5, 0.3333, 0.1631], ["Si", 0.6667, 0.6667, 0.1631], ["Si", 0.8333, 0.0, 0.1631], ["Si", 0.6667, 0.1667, 0.1631], ["Si", 0.8333, 0.5, 0.1631], ["Si", 0.0, 0.8333, 0.1631], ["Si", 0.0, 0.3333, 0.1631], ["C", 1.0, 0.5, 0.1766], ["C", 0.1667, 0.8333, 0.1766], ["C", 0.0, 0.0, 0.1766], ["C", 0.1667, 0.3333, 0.1766], ["C", 0.3333, 0.6667, 0.1766], ["C", 0.3333, 0.1667, 0.1766], ["C", 0.5, 0.5, 0.1766], ["C", 0.6667, 0.8333, 0.1766], ["C", 0.5, 1.0, 0.1766], ["C", 0.6667, 0.3333, 0.1766], ["C", 0.8333, 0.6667, 0.1766], ["C", 0.8333, 0.1667, 0.1766], ["Si", 1.0, 0.5, 0.2175], ["Si", 0.1667, 0.8333, 0.2175], ["Si", 0.0, 0.0, 0.2175], ["Si", 0.1667, 0.3333, 0.2175], ["Si", 0.3333, 0.6667, 0.2175], ["Si", 0.3333, 0.1667, 0.2175], ["Si", 0.5, 0.5, 0.2175], ["Si", 0.6667, 0.8333, 0.2175], ["Si", 0.5, 1.0, 0.2175], ["Si", 0.6667, 0.3333, 0.2175], ["Si", 0.8333, 0.6667, 0.2175], ["Si", 0.8333, 0.1667, 0.2175], ["C", 0.1667, 0.6667, 0.2311], ["C", 0.3333, 0.0, 0.2311], ["C", 0.1667, 0.1667, 0.2311], ["C", 0.3333, 0.5, 0.2311], ["C", 0.5, 0.8333, 0.2311], ["C", 0.5, 0.3333, 0.2311], ["C", 0.6667, 0.6667, 0.2311], ["C", 0.8333, 0.0, 0.2311], ["C", 0.6667, 0.1667, 0.2311], ["C", 0.8333, 0.5, 0.2311], ["C", 0.0, 0.8333, 0.2311], ["C", 0.0, 0.3333, 0.2311], ["H", 0.1667, 0.6667, 0.2542], ["H", 0.3333, 0.0, 0.2542], ["H", 0.1667, 0.1667, 0.2542], ["H", 0.3333, 0.5, 0.2542], ["H", 0.5, 0.8333, 0.2542], ["H", 0.5, 0.3333, 0.2542], ["H", 0.6667, 0.6667, 0.2542], ["H", 0.8333, 0.0, 0.2542], ["H", 0.6667, 0.1667, 0.2542], ["H", 0.8333, 0.5, 0.2542], ["H", 0.0, 0.8333, 0.2542], ["H", 0.0, 0.3333, 0.2542], ["O", 0.6716, 0.0357, 0.7539], ["O", 0.3055, 0.2455, 0.7285], ["O", 0.7675, 0.8565, 0.7554], ["In", 0.7974, 0.8518, 0.9312], ["O", 0.7769, 0.297, 0.8613], ["In", 0.383, 0.2896, 0.8151], ["O", 0.6279, 0.7511, 0.8989], ["O", 0.6515, 0.3324, 0.6262], ["O", 0.4396, 0.1037, 0.6706], ["O", 0.515, 0.288, 0.7828], ["In", 0.0907, 0.4077, 0.7793], ["N", 0.8108, 0.5364, 0.9001], ["O", 0.0153, 0.0031, 0.9627], ["O", 0.5046, 0.4647, 0.8954], ["O", 0.2396, 0.6281, 0.7991], ["In", 0.0092, 0.587, 0.8233], ["O", 0.7084, 0.3788, 0.6816], ["O", 0.1459, 0.3219, 0.6256], ["O", 0.3051, 0.6759, 0.9653], ["O", 0.8471, 0.0625, 0.9156], ["O", 0.6975, 0.6289, 0.7858], ["O", 0.5384, 0.5982, 0.7428], ["N", 0.8461, 0.6517, 0.6318], ["In", 0.1489, 0.6329, 0.7125], ["O", 0.3003, 0.1457, 0.9654], ["O", 0.1748, 0.1882, 0.9174], ["O", 0.3562, 0.5874, 0.9168], ["Si", 0.474, 0.6001, 0.8932], ["In", 0.4665, 0.6881, 0.71], ["Si", 0.3682, 0.7576, 0.7795], ["In", 0.513, 0.383, 0.7442], ["Si", 0.9941, 0.6439, 0.6442], ["O", 0.3205, 0.1589, 0.626], ["Si", 0.8153, 0.231, 0.8327], ["O", 0.6855, 0.175, 0.9223], ["In", 0.6477, 0.415, 0.8669], ["O", 0.0823, 0.6289, 0.8654], ["O", 0.1566, 0.686, 0.9181], ["Si", 0.8733, 0.1807, 0.6991], ["Si", 0.5556, 0.1693, 0.9412], ["O", 0.8623, 0.1058, 0.8434], ["O", 0.0493, 0.7626, 0.7989], ["O", 0.5955, 0.2415, 0.7309], ["O", 0.3573, 0.7374, 0.7445], ["Si", 0.7455, 0.3651, 0.715], ["In", 0.0169, 0.7607, 0.8942], ["In", 0.2228, 0.3135, 0.694], ["In", 0.301, 0.1112, 0.8858], ["In", 0.6568, 0.1843, 0.6546], ["O", 0.4174, 0.3447, 0.6703], ["Si", 0.1662, 0.0715, 0.9425], ["O", 0.9055, 0.0945, 0.7245], ["O", 0.013, 0.6278, 0.6776], ["O", 0.9339, 0.1238, 0.7798], ["In", 0.0483, 0.1139, 0.815], ["O", 0.1913, 0.0912, 0.6774], ["N", 0.2164, 0.3368, 0.8057], ["In", 0.6461, 0.8513, 0.8571], ["O", 0.0423, 0.5418, 0.7515], ["O", 0.8724, 0.3221, 0.7148], ["O", 0.1742, 0.9578, 0.9205], ["In", 0.9426, 0.6729, 0.7561], ["O", 0.4746, 0.7938, 0.6716], ["O", 0.6512, 0.824, 0.627], ["In", 0.998, 0.1191, 0.8823], ["N", 0.3654, 0.9217, 0.7897], ["O", 0.4935, 0.0318, 0.9635], ["O", 0.6679, 0.8438, 0.9637], ["In", 0.3137, 0.7562, 0.882], ["In", 0.9427, 0.4382, 0.8898], ["In", 0.6466, 0.505, 0.6562], ["O", 0.361, 0.6737, 0.6271], ["O", 0.5471, 0.4977, 0.8336], ["In", 0.2333, 0.4654, 0.8415], ["O", 0.823, 0.6796, 0.9611], ["Si", 0.5144, 0.6998, 0.6464], ["O", 0.5258, 0.9427, 0.8669], ["O", 0.2602, 0.8493, 0.6989], ["O", 0.7677, 0.5111, 0.7328], ["Si", 0.8318, 0.1833, 0.9335], ["O", 0.2571, 0.5191, 0.7028], ["N", 0.0134, 0.2311, 0.676], ["O", 0.6439, 0.317, 0.9632], ["O", 0.1573, 0.1338, 0.8553], ["O", 0.9214, 0.8881, 0.8933], ["N", 0.1188, 0.8841, 0.7506], ["Si", 0.6278, 0.7157, 0.7688], ["O", 0.7547, 0.7898, 0.8308], ["Si", 0.346, 0.1774, 0.6605], ["O", 0.8255, 0.1588, 0.9673], ["Si", 0.1901, 0.9115, 0.7847], ["O", 0.9673, 0.3403, 0.9261], ["In", 0.3466, 0.8778, 0.6584], ["O", 0.2606, 0.9133, 0.8664], ["O", 0.0041, 0.514, 0.6263], ["In", 0.1901, 0.3908, 0.9253], ["O", 0.0217, 0.5362, 0.9656], ["O", 0.5047, 0.54, 0.6262], ["O", 0.1653, 0.8213, 0.9671], ["O", 0.5752, 0.6419, 0.6745], ["O", 0.8504, 0.1823, 0.6264], ["In", 0.6575, 0.4972, 0.9341], ["In", 0.4428, 0.0162, 0.8353], ["O", 0.4593, 0.2158, 0.8507], ["Si", 0.1645, 0.6816, 0.9528], ["O", 0.7206, 0.0873, 0.6833], ["In", 0.5694, 0.1292, 0.7723], ["O", 0.151, 0.8011, 0.6298], ["O", 0.4675, 0.2037, 0.9178], ["O", 0.1011, 0.3612, 0.879], ["O", 0.2093, 0.0549, 0.8012], ["O", 0.5224, 0.7563, 0.7872], ["O", 0.8069, 0.5656, 0.8329], ["O", 0.6606, 0.1423, 0.8147], ["N", 0.4116, 0.6411, 0.8616], ["O", 0.5052, 0.494, 0.9626], ["In", 0.2259, 0.0143, 0.7162], ["O", 0.9934, 0.0417, 0.6278], ["Si", 0.8185, 0.0313, 0.7548], ["Si", 0.7027, 0.625, 0.8217], ["Si", 0.0, 0.1896, 0.6412], ["O", 0.158, 0.3215, 0.9663], ["O", 0.5074, 0.0017, 0.6263], ["N", 0.9578, 0.3746, 0.8155]]}, "structure_after_r2scan": {"lattice_angstrom": [[9.228, 5.328, 0.0], [-9.228, 5.328, 0.0], [0.0, 0.0, 46.303]], "sites_fractional": [["Si", 0.9999, 0.4981, 0.5906], ["Si", 0.1649, 0.8283, 0.5926], ["Si", 0.9998, 0.0049, 0.5928], ["Si", 0.1673, 0.333, 0.5902], ["Si", 0.3376, 0.6666, 0.5919], ["Si", 0.3316, 0.1639, 0.5914], ["Si", 0.5002, 0.5054, 0.5914], ["Si", 0.6665, 0.8317, 0.5919], ["Si", 0.5024, 0.9981, 0.5914], ["Si", 0.6651, 0.3329, 0.5916], ["Si", 0.8335, 0.6629, 0.5944], ["Si", 0.8349, 0.168, 0.5907], ["C", 0.1692, 0.666, 0.5785], ["C", 0.3326, 0.9962, 0.5791], ["C", 0.1673, 0.1658, 0.5777], ["C", 0.3328, 0.4998, 0.5779], ["C", 0.5012, 0.8326, 0.5776], ["C", 0.4982, 0.3346, 0.5791], ["C", 0.6704, 0.6671, 0.5785], ["C", 0.8321, 0.9993, 0.5785], ["C", 0.6673, 0.1669, 0.5785], ["C", 0.8326, 0.4985, 0.578], ["C", 0.0001, 0.8346, 0.5807], ["C", 0.0005, 0.3332, 0.5773], ["Si", 0.1677, 0.6669, 0.5375], ["Si", 0.3325, 0.9984, 0.5378], ["Si", 0.1667, 0.1661, 0.5373], ["Si", 0.3332, 0.5, 0.5372], ["Si", 0.5001, 0.833, 0.5373], ["Si", 0.4996, 0.3341, 0.5377], ["Si", 0.6681, 0.6667, 0.5378], ["Si", 0.8328, 0.9994, 0.5376], ["Si", 0.6672, 0.1668, 0.5374], ["Si", 0.8327, 0.4997, 0.5376], ["Si", 0.9997, 0.8336, 0.5384], ["Si", 0.9998, 0.3334, 0.537], ["C", 0.1667, 0.5, 0.524], ["C", 0.3333, 0.8333, 0.524], ["C", 0.1667, 1.0, 0.524], ["C", 0.3333, 0.3333, 0.524], ["C", 0.5, 0.6667, 0.524], ["C", 0.5, 0.1667, 0.524], ["C", 0.6667, 0.5, 0.524], ["C", 0.8333, 0.8333, 0.524], ["C", 0.6667, 1.0, 0.524], ["C", 0.8333, 0.3333, 0.524], ["C", 0.0, 0.6667, 0.524], ["C", 0.0, 0.1667, 0.524], ["Si", 0.1667, 0.5, 0.4831], ["Si", 0.3333, 0.8333, 0.4831], ["Si", 0.1667, 1.0, 0.4831], ["Si", 0.3333, 0.3333, 0.4831], ["Si", 0.5, 0.6667, 0.4831], ["Si", 0.5, 0.1667, 0.4831], ["Si", 0.6667, 0.5, 0.4831], ["Si", 0.8333, 0.8333, 0.4831], ["Si", 0.6667, 1.0, 0.4831], ["Si", 0.8333, 0.3333, 0.4831], ["Si", 0.0, 0.6667, 0.4831], ["Si", 0.0, 0.1667, 0.4831], ["C", 0.1667, 0.6667, 0.4695], ["C", 0.3333, 0.0, 0.4695], ["C", 0.1667, 0.1667, 0.4695], ["C", 0.3333, 0.5, 0.4695], ["C", 0.5, 0.8333, 0.4695], ["C", 0.5, 0.3333, 0.4695], ["C", 0.6667, 0.6667, 0.4695], ["C", 0.8333, 0.0, 0.4695], ["C", 0.6667, 0.1667, 0.4695], ["C", 0.8333, 0.5, 0.4695], ["C", 0.0, 0.8333, 0.4695], ["C", 0.0, 0.3333, 0.4695], ["Si", 0.1667, 0.6667, 0.4287], ["Si", 0.3333, 0.0, 0.4287], ["Si", 0.1667, 0.1667, 0.4287], ["Si", 0.3333, 0.5, 0.4287], ["Si", 0.5, 0.8333, 0.4287], ["Si", 0.5, 0.3333, 0.4287], ["Si", 0.6667, 0.6667, 0.4287], ["Si", 0.8333, 0.0, 0.4287], ["Si", 0.6667, 0.1667, 0.4287], ["Si", 0.8333, 0.5, 0.4287], ["Si", 0.0, 0.8333, 0.4287], ["Si", 0.0, 0.3333, 0.4287], ["C", 1.0, 0.5, 0.4152], ["C", 0.1667, 0.8333, 0.4152], ["C", 0.0, 0.0, 0.4152], ["C", 0.1667, 0.3333, 0.4152], ["C", 0.3333, 0.6667, 0.4152], ["C", 0.3333, 0.1667, 0.4152], ["C", 0.5, 0.5, 0.4152], ["C", 0.6667, 0.8333, 0.4152], ["C", 0.5, 1.0, 0.4152], ["C", 0.6667, 0.3333, 0.4152], ["C", 0.8333, 0.6667, 0.4152], ["C", 0.8333, 0.1667, 0.4152], ["Si", 1.0, 0.5, 0.3743], ["Si", 0.1667, 0.8333, 0.3743], ["Si", 0.0, 0.0, 0.3743], ["Si", 0.1667, 0.3333, 0.3743], ["Si", 0.3333, 0.6667, 0.3743], ["Si", 0.3333, 0.1667, 0.3743], ["Si", 0.5, 0.5, 0.3743], ["Si", 0.6667, 0.8333, 0.3743], ["Si", 0.5, 1.0, 0.3743], ["Si", 0.6667, 0.3333, 0.3743], ["Si", 0.8333, 0.6667, 0.3743], ["Si", 0.8333, 0.1667, 0.3743], ["C", 0.1667, 0.6667, 0.3607], ["C", 0.3333, 0.0, 0.3607], ["C", 0.1667, 0.1667, 0.3607], ["C", 0.3333, 0.5, 0.3607], ["C", 0.5, 0.8333, 0.3607], ["C", 0.5, 0.3333, 0.3607], ["C", 0.6667, 0.6667, 0.3607], ["C", 0.8333, 0.0, 0.3607], ["C", 0.6667, 0.1667, 0.3607], ["C", 0.8333, 0.5, 0.3607], ["C", 0.0, 0.8333, 0.3607], ["C", 0.0, 0.3333, 0.3607], ["H", 0.1667, 0.6667, 0.3376], ["H", 0.3333, 0.0, 0.3376], ["H", 0.1667, 0.1667, 0.3376], ["H", 0.3333, 0.5, 0.3376], ["H", 0.5, 0.8333, 0.3376], ["H", 0.5, 0.3333, 0.3376], ["H", 0.6667, 0.6667, 0.3376], ["H", 0.8333, 0.0, 0.3376], ["H", 0.6667, 0.1667, 0.3376], ["H", 0.8333, 0.5, 0.3376], ["H", 0.0, 0.8333, 0.3376], ["H", 0.0, 0.3333, 0.3376], ["Si", 0.0005, 0.503, 0.0012], ["Si", 0.1661, 0.8318, 0.0026], ["Si", 0.0029, 0.0012, 0.9997], ["Si", 0.1664, 0.3336, 0.0008], ["Si", 0.3311, 0.6669, 0.001], ["Si", 0.3271, 0.1635, 0.001], ["Si", 0.5008, 0.4991, 0.9976], ["Si", 0.6663, 0.8338, 0.9984], ["Si", 0.4984, 0.0032, 0.9995], ["Si", 0.6628, 0.3296, 0.0004], ["Si", 0.8296, 0.6693, 0.9972], ["Si", 0.834, 0.1656, 0.0021], ["C", 0.1659, 0.6662, 0.0159], ["C", 0.3325, 0.0001, 0.0142], ["C", 0.1645, 0.1661, 0.0145], ["C", 0.3354, 0.5014, 0.0128], ["C", 0.4998, 0.8359, 0.0122], ["C", 0.497, 0.3308, 0.0129], ["C", 0.6651, 0.6667, 0.0126], ["C", 0.8349, 0.9985, 0.0133], ["C", 0.666, 0.1662, 0.0139], ["C", 0.8297, 0.5004, 0.0118], ["C", 0.9976, 0.8323, 0.0129], ["C", 0.9993, 0.3353, 0.0139], ["Si", 0.1666, 0.6663, 0.0554], ["Si", 0.3335, 1.0, 0.0547], ["Si", 0.1658, 0.1661, 0.0547], ["Si", 0.3344, 0.5005, 0.0539], ["Si", 0.5001, 0.8339, 0.0538], ["Si", 0.4993, 0.333, 0.054], ["Si", 0.6663, 0.6665, 0.0535], ["Si", 0.834, 0.999, 0.0542], ["Si", 0.666, 0.1664, 0.0546], ["Si", 0.8322, 0.5003, 0.0537], ["Si", 0.9985, 0.8328, 0.0541], ["Si", 0.0001, 0.334, 0.0545], ["C", 0.1667, 0.5, 0.0679], ["C", 0.3333, 0.8333, 0.0679], ["C", 0.1667, 1.0, 0.0679], ["C", 0.3333, 0.3333, 0.0679], ["C", 0.5, 0.6667, 0.0679], ["C", 0.5, 0.1667, 0.0679], ["C", 0.6667, 0.5, 0.0679], ["C", 0.8333, 0.8333, 0.0679], ["C", 0.6667, 1.0, 0.0679], ["C", 0.8333, 0.3333, 0.0679], ["C", 0.0, 0.6667, 0.0679], ["C", 0.0, 0.1667, 0.0679], ["Si", 0.1667, 0.5, 0.1088], ["Si", 0.3333, 0.8333, 0.1088], ["Si", 0.1667, 1.0, 0.1088], ["Si", 0.3333, 0.3333, 0.1088], ["Si", 0.5, 0.6667, 0.1088], ["Si", 0.5, 0.1667, 0.1088], ["Si", 0.6667, 0.5, 0.1088], ["Si", 0.8333, 0.8333, 0.1088], ["Si", 0.6667, 1.0, 0.1088], ["Si", 0.8333, 0.3333, 0.1088], ["Si", 0.0, 0.6667, 0.1088], ["Si", 0.0, 0.1667, 0.1088], ["C", 0.1667, 0.6667, 0.1224], ["C", 0.3333, 0.0, 0.1224], ["C", 0.1667, 0.1667, 0.1224], ["C", 0.3333, 0.5, 0.1224], ["C", 0.5, 0.8333, 0.1224], ["C", 0.5, 0.3333, 0.1224], ["C", 0.6667, 0.6667, 0.1224], ["C", 0.8333, 0.0, 0.1224], ["C", 0.6667, 0.1667, 0.1224], ["C", 0.8333, 0.5, 0.1224], ["C", 0.0, 0.8333, 0.1224], ["C", 0.0, 0.3333, 0.1224], ["Si", 0.1667, 0.6667, 0.1631], ["Si", 0.3333, 0.0, 0.1631], ["Si", 0.1667, 0.1667, 0.1631], ["Si", 0.3333, 0.5, 0.1631], ["Si", 0.5, 0.8333, 0.1631], ["Si", 0.5, 0.3333, 0.1631], ["Si", 0.6667, 0.6667, 0.1631], ["Si", 0.8333, 0.0, 0.1631], ["Si", 0.6667, 0.1667, 0.1631], ["Si", 0.8333, 0.5, 0.1631], ["Si", 0.0, 0.8333, 0.1631], ["Si", 0.0, 0.3333, 0.1631], ["C", 1.0, 0.5, 0.1766], ["C", 0.1667, 0.8333, 0.1766], ["C", 0.0, 0.0, 0.1766], ["C", 0.1667, 0.3333, 0.1766], ["C", 0.3333, 0.6667, 0.1766], ["C", 0.3333, 0.1667, 0.1766], ["C", 0.5, 0.5, 0.1766], ["C", 0.6667, 0.8333, 0.1766], ["C", 0.5, 1.0, 0.1766], ["C", 0.6667, 0.3333, 0.1766], ["C", 0.8333, 0.6667, 0.1766], ["C", 0.8333, 0.1667, 0.1766], ["Si", 1.0, 0.5, 0.2175], ["Si", 0.1667, 0.8333, 0.2175], ["Si", 0.0, 0.0, 0.2175], ["Si", 0.1667, 0.3333, 0.2175], ["Si", 0.3333, 0.6667, 0.2175], ["Si", 0.3333, 0.1667, 0.2175], ["Si", 0.5, 0.5, 0.2175], ["Si", 0.6667, 0.8333, 0.2175], ["Si", 0.5, 1.0, 0.2175], ["Si", 0.6667, 0.3333, 0.2175], ["Si", 0.8333, 0.6667, 0.2175], ["Si", 0.8333, 0.1667, 0.2175], ["C", 0.1667, 0.6667, 0.2311], ["C", 0.3333, 0.0, 0.2311], ["C", 0.1667, 0.1667, 0.2311], ["C", 0.3333, 0.5, 0.2311], ["C", 0.5, 0.8333, 0.2311], ["C", 0.5, 0.3333, 0.2311], ["C", 0.6667, 0.6667, 0.2311], ["C", 0.8333, 0.0, 0.2311], ["C", 0.6667, 0.1667, 0.2311], ["C", 0.8333, 0.5, 0.2311], ["C", 0.0, 0.8333, 0.2311], ["C", 0.0, 0.3333, 0.2311], ["H", 0.1667, 0.6667, 0.2542], ["H", 0.3333, 0.0, 0.2542], ["H", 0.1667, 0.1667, 0.2542], ["H", 0.3333, 0.5, 0.2542], ["H", 0.5, 0.8333, 0.2542], ["H", 0.5, 0.3333, 0.2542], ["H", 0.6667, 0.6667, 0.2542], ["H", 0.8333, 0.0, 0.2542], ["H", 0.6667, 0.1667, 0.2542], ["H", 0.8333, 0.5, 0.2542], ["H", 0.0, 0.8333, 0.2542], ["H", 0.0, 0.3333, 0.2542], ["O", 0.6991, 0.0418, 0.7553], ["O", 0.3236, 0.2334, 0.7283], ["O", 0.7787, 0.8501, 0.7507], ["In", 0.8015, 0.8486, 0.932], ["O", 0.8086, 0.3041, 0.8616], ["In", 0.4106, 0.2934, 0.8161], ["O", 0.6384, 0.7359, 0.8987], ["O", 0.6515, 0.3248, 0.6269], ["O", 0.4392, 0.0878, 0.6722], ["O", 0.5405, 0.2923, 0.7836], ["In", 0.137, 0.4271, 0.7794], ["N", 0.8209, 0.5322, 0.9017], ["O", 0.0202, 0.9985, 0.9627], ["O", 0.5083, 0.4518, 0.8961], ["O", 0.276, 0.6376, 0.799], ["In", 0.0407, 0.5958, 0.8244], ["O", 0.7132, 0.3747, 0.6821], ["O", 0.1495, 0.3206, 0.6253], ["O", 0.306, 0.669, 0.9658], ["O", 0.8576, 0.06, 0.9162], ["O", 0.734, 0.6385, 0.7854], ["O", 0.5521, 0.5872, 0.7442], ["N", 0.8456, 0.6477, 0.6315], ["In", 0.1377, 0.5932, 0.7072], ["O", 0.3049, 0.1425, 0.9658], ["O", 0.1833, 0.1847, 0.9181], ["O", 0.3656, 0.5874, 0.9168], ["Si", 0.4811, 0.589, 0.8939], ["In", 0.4796, 0.6831, 0.7108], ["Si", 0.4081, 0.7675, 0.7803], ["In", 0.5247, 0.3749, 0.7445], ["Si", 0.9934, 0.6396, 0.643], ["O", 0.3207, 0.1456, 0.6262], ["Si", 0.8527, 0.2399, 0.8335], ["O", 0.6935, 0.1708, 0.9226], ["In", 0.6698, 0.4161, 0.8674], ["O", 0.0993, 0.6367, 0.8671], ["O", 0.1613, 0.6797, 0.9189], ["Si", 0.8893, 0.184, 0.6993], ["Si", 0.5654, 0.1661, 0.9421], ["O", 0.9005, 0.1177, 0.843], ["O", 0.0835, 0.7662, 0.7986], ["O", 0.6295, 0.2551, 0.7327], ["O", 0.4015, 0.7507, 0.7457], ["Si", 0.7711, 0.3772, 0.7146], ["In", 0.0211, 0.755, 0.8971], ["In", 0.2293, 0.2952, 0.695], ["In", 0.3182, 0.1108, 0.8864], ["In", 0.6601, 0.1767, 0.6553], ["O", 0.4219, 0.332, 0.6698], ["Si", 0.1722, 0.0667, 0.9429], ["O", 0.9302, 0.1081, 0.7255], ["O", 0.0072, 0.6157, 0.6764], ["O", 0.9506, 0.0946, 0.7809], ["In", 0.0752, 0.109, 0.8152], ["O", 0.1965, 0.078, 0.6784], ["N", 0.2411, 0.3332, 0.8056], ["In", 0.6439, 0.8151, 0.8548], ["O", 0.0765, 0.5433, 0.751], ["O", 0.9016, 0.3376, 0.7126], ["O", 0.1839, 0.955, 0.9204], ["In", 0.9867, 0.683, 0.755], ["O", 0.4818, 0.7843, 0.672], ["O", 0.6541, 0.8194, 0.6271], ["In", 0.0098, 0.1133, 0.8831], ["N", 0.4024, 0.9283, 0.7913], ["O", 0.4986, 0.0282, 0.9639], ["O", 0.6683, 0.8409, 0.9637], ["In", 0.3293, 0.7527, 0.8829], ["In", 0.9624, 0.4434, 0.8918], ["In", 0.6495, 0.4967, 0.6557], ["O", 0.3629, 0.6735, 0.6275], ["O", 0.5773, 0.5041, 0.8335], ["In", 0.2336, 0.4474, 0.8427], ["O", 0.8233, 0.6759, 0.9611], ["Si", 0.5201, 0.6923, 0.6464], ["O", 0.5543, 0.9325, 0.8667], ["O", 0.2598, 0.8184, 0.6976], ["O", 0.8112, 0.5277, 0.7318], ["Si", 0.8405, 0.1801, 0.9339], ["O", 0.2703, 0.5027, 0.7059], ["N", 0.0248, 0.2283, 0.6756], ["O", 0.6503, 0.3141, 0.9637], ["O", 0.1788, 0.1383, 0.8567], ["O", 0.9308, 0.8844, 0.8944], ["N", 0.1594, 0.8961, 0.7517], ["Si", 0.6529, 0.7129, 0.768], ["O", 0.7891, 0.7885, 0.8324], ["Si", 0.3484, 0.164, 0.6604], ["O", 0.8283, 0.1543, 0.9675], ["Si", 0.2277, 0.9174, 0.7859], ["O", 0.9771, 0.3373, 0.9273], ["In", 0.3494, 0.8595, 0.6568], ["O", 0.2989, 0.9223, 0.867], ["O", 0.0042, 0.5094, 0.6258], ["In", 0.2023, 0.3887, 0.9266], ["O", 0.0215, 0.5335, 0.966], ["O", 0.5043, 0.536, 0.6265], ["O", 0.1683, 0.8179, 0.9673], ["O", 0.5823, 0.634, 0.6747], ["O", 0.8537, 0.1798, 0.6269], ["In", 0.6602, 0.4905, 0.935], ["In", 0.4809, 0.0242, 0.8373], ["O", 0.4865, 0.2201, 0.8516], ["Si", 0.1665, 0.6767, 0.9538], ["O", 0.7311, 0.0915, 0.6857], ["In", 0.6001, 0.1368, 0.7738], ["O", 0.1497, 0.7957, 0.6295], ["O", 0.4782, 0.2022, 0.9187], ["O", 0.1144, 0.3587, 0.881], ["O", 0.2423, 0.0553, 0.8038], ["O", 0.5583, 0.7585, 0.7893], ["O", 0.8331, 0.56, 0.8319], ["O", 0.6983, 0.1564, 0.8153], ["N", 0.4177, 0.6267, 0.8618], ["O", 0.5067, 0.4897, 0.9627], ["In", 0.2574, 0.003, 0.7146], ["O", 0.9973, 0.0391, 0.6276], ["Si", 0.8398, 0.0266, 0.7547], ["Si", 0.7346, 0.6259, 0.821], ["Si", 0.0056, 0.1873, 0.6408], ["O", 0.1606, 0.3168, 0.9668], ["O", 0.5114, 0.9994, 0.6266], ["N", 0.0044, 0.3863, 0.8174]]}, "definitions": "The barrier for holes is the channel's valence edge less the insulator's, and that for electrons is the insulator's conduction edge less the channel's. By our own rule, the glass's valence edge passes over one filled level for every 20 anions, which in oxides usually puts it 0.2 to 0.7 eV under the highest, and with nitrogen can put it further. Its conduction edge passes over up to as many empty levels that are spread over fewer than ten atoms.", "notes_on_the_results": {"known_limit": "Against 12 measured cases on GaN and SiC, ten of this method's conduction edges were within about 0.8 eV, as often high as low. MgO's was about 3 eV too low, and that of an oxide of Al and Ti 1.5 eV too high. So a change in the barrier for electrons between insulators was no better than predicting none. "}, "run_times": ["r²SCAN and HSE06 on the channel's crystal (8 atoms): 8 s on 16 vCPUs (Intel Xeon).", "melt, quench and vibrations of the glass with PET-MAD, 6 runs (118 atoms): 2,722 to 3,165 s each on 4 vCPUs (AMD EPYC).", "r²SCAN relaxation of the glass in the DFT code, 6 runs (118 atoms): 154 to 590 s each on 16 vCPUs (AMD EPYC, Intel Xeon).", "levels of the glass in the DFT code, once with HSE06 and twice with dielectric-dependent PBE0, 6 runs (118 atoms): 252 to 727 s each on 16 vCPUs (AMD EPYC).", "melt and quench of the insulator on the channel with PET-MAD, 10 runs (292 atoms): 660 to 3,371 s each on 16 vCPUs (AMD EPYC, Intel Xeon).", "r²SCAN relaxation of the stack in the DFT code, 10 runs (388 atoms): 188 to 518 s each on 16 vCPUs (AMD EPYC, Intel Xeon)."]}